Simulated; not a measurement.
{"formula": "Hf2Rh5Pt", "space_group": "Pbam", "property": "relaxed structure and formation energy", "method": {"name": "r²SCAN", "program": "dft", "known_error": "On alloys and other crystals with few anions or none in our tests, it missed measured formation enthalpies by 0.05 eV per atom and volumes by 1.5% on average. Its competing phases and elements may have used any of our builds. Put on one zero, their energies agreed within 0.13 meV per atom in nine of ten, but about one magnetic run in fifty ended in another state."}, "notes": ["A learned potential took the relaxation's first steps, and DFT finished it. No distortion of lower symmetry was looked for, except any that an order of spins or orbitals brings, so the crystal may be unstable against one.", "The values with spin–orbit coupling rest on a further run, with no atom moved. All the others leave it out.", "The hull is built from a list of measured and predicted phases of these elements, in the same method. Most of those were relaxed by a learned potential and then loosely by DFT, which in a few left the potential's cell as it was.", "In our tests the cohesive energies of 22 transition metals missed by 0.4 eV per atom on average, and a compound carries its elements' errors in proportion.", "The states at the Fermi level are averaged over about 0.1 eV.", "A label such as Rh1 counts that element's sites, in the structure's order.", "The formation energy is relative to hcp Hf, fcc Rh and fcc Pt.", "Our list of phases has no other structure of this formula, so none was compared."], "values": {"formation_energy_eV_per_atom": -0.87, "energy_above_hull_meV_per_atom": 0, "cohesive_energy_eV_per_atom": 6.57, "band_gap_eV": 0.0, "states_at_fermi_level_per_eV_per_atom": 0.6, "unenhanced_sommerfeld_coefficient_mJ_per_K2_per_mol_of_atoms": 1.41, "density_g_per_cm3": 14.61, "volume_Å3_per_atom": 15.16, "magnetic_order": "none", "formation_energy_with_spin_orbit_eV_per_atom": -0.868, "band_gap_with_spin_orbit_eV": 0.0, "states_at_fermi_level_with_spin_orbit_per_eV_per_atom": 0.6, "dimensions_of_bonding": 3, "is_polar": false, "nearest_neighbours_Å": {"Hf–Rh": 2.74, "Rh–Pt": 2.77, "Rh–Rh": 2.77}, "neighbours": {"Hf": "10 Rh at 2.74 to 2.80 Å and 2 Pt at 2.81 Å [cuboctahedron]", "Rh1": "6 Rh (2 at 2.77 and 4 at 2.79 Å), 2 Pt at 2.77 Å and 4 Hf at 2.78 Å [cuboctahedron]", "Rh2": "4 Hf (1 at 2.74, 1 at 2.75 and 2 at 2.80 Å), 6 Rh (2 at 2.77 and 4 at 2.79 Å) and 2 Pt at 2.78 Å [cuboctahedron]", "Rh3": "4 Hf (2 at 2.76 and 2 at 2.78 Å), 7 Rh (5 at 2.77 and 2 at 2.79 Å) and 1 Pt at 2.78 Å [cuboctahedron]", "Pt": "8 Rh (2 at 2.77 and 6 at 2.78 Å) and 4 Hf at 2.81 Å [cuboctahedron]"}, "shortest_distances_of_other_pairs_Å": {"Hf–Hf": 3.89, "Pt–Pt": 3.94}, "lowest_mixture_of_other_formulas": [{"formula": "HfRh3", "space_group": "Pm-3m", "share_of_atoms": 0.5, "formation_energy_eV_per_atom": -0.779, "structure_is_from": "the Materials Project"}, {"formula": "HfRh2Pt", "space_group": "P4/mmm", "share_of_atoms": 0.5, "formation_energy_eV_per_atom": -0.955, "structure_is_from": "Alexandria"}], "energy_above_that_mixture_meV_per_atom": -3}, "structure": {"cell": {"a": 5.542, "b": 11.094, "c": 3.944}, "sites": [["Hf", "4g", 0.2434, 0.1272, 0], ["Rh", "2b", 0, 0, 0.5], ["Rh", "4g", 0.2477, 0.3746, 0], ["Rh", "4h", 0.0041, 0.7506, 0.5], ["Pt", "2d", 0, 0.5, 0.5]], "relaxed_in": "r²SCAN", "before_relaxation": {"source": "a guess, made by putting other elements into another crystal's structure, and relaxing or resizing it with learned potentials", "space_group": "Pbam", "cell": {"a": 5.548, "b": 11.095, "c": 3.942}, "sites": [["Hf", "4g", 0.2444, 0.1269, 0], ["Rh", "2b", 0, 0, 0.5], ["Rh", "4g", 0.2485, 0.3744, 0], ["Rh", "4h", 0.0046, 0.7505, 0.5], ["Pt", "2d", 0, 0.5, 0.5]]}}, "notes_on_the_results": {"notes": ["The relaxed crystal is itself among the listed phases, one built by analogy with a form of Hf₂Rh₅Si.", "No lower state came from starting with parallel spins."]}, "run_times": {"relaxation_and_ground_state": ["The learned potential PET-MAD, first guess at the structure, which DFT may not use (16 atoms): 13 s on 4 vCPUs (Intel Xeon).", "r²SCAN single point, 2 runs (16 atoms): 16 s (140 k-points, light settings) and 25 s (32 k-points, spin-polarised) on 4 vCPUs (Intel Xeon).", "r²SCAN single point, 3 runs (16 atoms): from 9 s (140 k-points, spin-polarised, light settings) to 16 s (378 k-points) on 16 vCPUs (AMD EPYC), summing to 35 s.", "r²SCAN relaxation (16 atoms, 180 k-points, 5 steps): 12 s on 16 vCPUs (AMD EPYC).", "r²SCAN single point with band energies (16 atoms, 180 k-points, bands at 179 k-points): 24 s on 16 vCPUs (AMD EPYC).", "r²SCAN single point with density of states (16 atoms, 108 k-points, 864-point k-mesh for the density of states): 21 s on 16 vCPUs (AMD EPYC).", "r²SCAN+SOC single point with density of states (16 atoms, 108 k-points, 864-point k-mesh for the density of states): 77 s on 16 vCPUs (Intel Xeon).", "Together these used 49 vCPU-minutes."]}}